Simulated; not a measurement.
{"formula": "ZrNb2Mo", "space_group": "P4/mmm", "property": "plasma frequency and Fermi velocity", "method": {"name": "r²SCAN", "program": "The DFT code and BoltzTraP2 26.3.1", "known_error": "In our tests on 28 metals, its plasma frequencies missed the measured ones by 13% in the median and were mostly too high, most of all in the magnets Fe and FeSn, at 1.7 and 2.6 times the measured."}, "notes": ["BoltzTraP2 interpolated the bands from 252 irreducible k-points. The sums over the Fermi surface are at 300 K, without spin–orbit coupling. The plasma frequency is Drude's, unscreened. All electrons are taken to have one mean free path λ, which isn't calculated. Correlations that make electrons heavier are left out."], "structure": {"cell": {"a": 3.251, "c": 7.015}, "sites": [["Zr", "1a", 0, 0, 0], ["Nb", "2h", 0.5, 0.5, 0.2795], ["Mo", "1b", 0, 0, 0.5]], "relaxed_in": "r²SCAN", "starting_structure": "a calculated one from the Alexandria database"}, "values": {"plasma_frequency_eV": 6.02, "rms_fermi_velocity_1e5_m_per_s": 4.7, "resistivity_times_mean_free_path_1e-16_ohm_m2": 7.09, "lowest_plasma_frequency_eV": 5.48, "highest_plasma_frequency_eV": 6.27, "resistivity_times_mean_free_path_along_best_axis_1e-16_ohm_m2": 6.31, "resistivity_times_mean_free_path_along_worst_axis_1e-16_ohm_m2": 9.43}, "ground_state": {"method": "r²SCAN", "program": "dft", "energy_above_hull_meV_per_atom": 77, "magnetic_order": "none"}, "notes_on_the_results": {"notes": ["The plasma frequency is 6.27 eV in the ab plane and 5.48 along c, with a root mean square of 6.02. On their own k-mesh, these sums have 1.16 states per eV and atom at the Fermi level.", "The resistivity times λ is 6.31 × 10⁻¹⁶ Ω m² in the ab plane and 9.43 along c, with a harmonic mean of 7.09."]}, "run_times": {"this_property": ["r²SCAN single point with band energies, 3 runs (4 atoms, 576 k-points): from 9 s (bands at 252 k-points) to 21 s (bands at 320 k-points) on 4 vCPUs (Intel Xeon), summing to 40 s.", "BoltzTraP2, band interpolation and Boltzmann transport, 2 runs (4 atoms, 6 bands): 6 s (105 irreducible k-points) and 6 s (252 irreducible k-points) on 4 vCPUs (AMD EPYC).", "Together these used 3.5 vCPU-minutes."]}}